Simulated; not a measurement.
{"formula": "C6H2KN3O7", "space_group": "P2_1/m", "property": "Bader charges", "method": {"name": "r²SCAN+rVV10, with Bader's analysis of the density", "program": "our DFT code", "known_error": "In our tests on over 100 crystals, our DFT code's and VASP's mean charges of an element differed by 0.01 e in the median, and by about 0.3 e at most, in perchlorates, where our DFT code's match a calculation with all the electrons."}, "notes": ["Sites are numbered by element in the order of the structure's list, and are given only where an element's atoms differ by 0.05 e or more.", "A Bader charge is not an oxidation state: in a salt it's usually smaller, and in an alloy it also counts how the atoms share the space.", "Our own script averages the atoms' charges, and gives any maximum of the density on a bond between two like atoms of a non-metal or metalloid to those atoms.", "The remaining notes are on the crystal's structure and ground state.", "The gap in r²SCAN+rVV10 is typically 20 to 30% too narrow, by our tests."], "values": {"mean_charges_e": {"K": 0.9, "C": 0.33, "O": -0.6, "N": 0.33, "H": 0.17}, "charges_of_unlike_sites_e": {"C1": 0.32, "C2": 1.06, "C3": 0.05, "C4": 0.27, "O1": -1.2, "O2": -0.51, "O3": -0.48, "O4": -0.52}, "mean_basin_volumes_Å3": {"K": 18.8, "C": 9.0, "O": 15.1, "N": 7.2, "H": 5.0}}, "structure": {"cell": {"a": 4.271, "b": 10.503, "c": 9.555, "beta": 100.42}, "sites": [["K", "2e", 0.0406, 0.25, 0.3589], ["C", "2e", 0.2482, 0.25, 0.9032], ["C", "2e", 0.5651, 0.25, 0.6635], ["C", "4f", 0.3314, 0.1342, 0.8488], ["C", "4f", 0.4911, 0.1342, 0.7365], ["O", "2e", 0.661, 0.25, 0.5491], ["O", "4f", 0.0049, 0.1468, 0.0662], ["O", "4f", 0.2099, 0.5073, 0.3854], ["O", "4f", 0.4549, 0.5841, 0.7266], ["N", "2e", 0.0769, 0.25, 0.0187], ["N", "4f", 0.4177, 0.512, 0.3117], ["H", "4f", 0.2728, 0.0452, 0.895]], "relaxed_in": "r²SCAN+rVV10", "starting_structure": "a measured one from the Crystallography Open Database"}, "ground_state": {"method": "r²SCAN+rVV10", "program": "our DFT code", "energy_above_hull_meV_per_atom": 652, "magnetic_order": "none"}, "notes_on_the_results": {"notes": ["The remaining notes are on the crystal's structure and ground state.", "Its volume ends 7% smaller and its cell's c ends 7% shorter than in the measured structure from which it began."]}, "run_times": {"this_property": ["Our DFT code, r²SCAN+rVV10 single point with Bader charges (38 atoms, 96 k-points): 29 s on 16 vCPUs (AMD EPYC)."]}}